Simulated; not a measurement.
{"formula": "Ca5Mg4Ag", "space_group": "P4/mmm", "property": "relaxed structure and formation energy", "method": {"name": "r²SCAN", "program": "dft", "known_error": "On alloys and other crystals with few anions or none in our tests, it missed measured formation enthalpies by 0.05 eV per atom and volumes by 1.5% on average. Its competing phases and elements may have used any of our builds. Put on one zero, their energies agreed within 0.13 meV per atom in nine of ten, but about one magnetic run in fifty ended in another state."}, "notes": ["A learned potential took the relaxation's first steps, and DFT finished it. No distortion of lower symmetry was looked for, except any that an order of spins or orbitals brings, so the crystal may be unstable against one.", "The hull is built from a list of measured and predicted phases of these elements, in the same method. Most of those were relaxed by a learned potential and then loosely by DFT, which in a few left the potential's cell as it was.", "In our tests the cohesive energies of 22 transition metals missed by 0.4 eV per atom on average, and a compound carries its elements' errors in proportion.", "The states at the Fermi level are averaged over about 0.1 eV.", "A label such as Ca1 counts that element's sites, in the structure's order.", "The formation energy is relative to fcc Ca, hcp Mg and fcc Ag.", "Our list of phases has no other structure of this formula, so none was compared."], "values": {"formation_energy_eV_per_atom": -0.111, "energy_above_hull_meV_per_atom": 40, "cohesive_energy_eV_per_atom": 2.12, "band_gap_eV": 0.0, "states_at_fermi_level_per_eV_per_atom": 0.77, "unenhanced_sommerfeld_coefficient_mJ_per_K2_per_mol_of_atoms": 1.82, "density_g_per_cm3": 2.25, "volume_Å3_per_atom": 29.91, "magnetic_order": "none", "dimensions_of_bonding": 3, "is_polar": false, "nearest_neighbours_Å": {"Ca–Ag": 3.24, "Ca–Mg": 3.41}, "neighbours": {"Ca1": "8 Mg at 3.43 Å and 4 Ca at 3.85 Å", "Ca2": "8 Mg (4 at 3.41 and 4 at 3.42 Å) and 4 Ca at 3.85 Å", "Ca3": "4 Ag at 3.24 Å, 4 Mg at 3.44 Å and 5 Ca (1 at 3.52 and 4 at 3.85 Å)", "Mg1": "8 Ca (4 at 3.42 and 4 at 3.43 Å)", "Mg2": "8 Ca (4 at 3.41 and 4 at 3.44 Å)", "Ag": "8 Ca at 3.24 Å [cube]"}, "shortest_distances_of_other_pairs_Å": {"Mg–Mg": 3.85, "Ag–Ag": 3.85, "Mg–Ag": 3.86}, "lowest_mixture_of_other_formulas": [{"formula": "CaMg2", "space_group": "P6_3/mmc", "share_of_atoms": 0.491, "formation_energy_eV_per_atom": -0.131, "structure_is_from": "the Materials Project"}, {"formula": "Ca4MgAg", "space_group": "F-43m", "share_of_atoms": 0.436, "formation_energy_eV_per_atom": -0.155, "structure_is_by_analogy": true}, {"formula": "Ca5Ag3", "space_group": "I4/mcm", "share_of_atoms": 0.073, "formation_energy_eV_per_atom": -0.257, "structure_is_from": "the Materials Project"}], "energy_above_that_mixture_meV_per_atom": 40}, "structure": {"cell": {"a": 3.851, "c": 20.163}, "sites": [["Ca", "1a", 0, 0, 0], ["Ca", "2g", 0, 0, 0.2064], ["Ca", "2g", 0, 0, 0.4127], ["Mg", "2h", 0.5, 0.5, 0.1035], ["Mg", "2h", 0.5, 0.5, 0.3083], ["Ag", "1d", 0.5, 0.5, 0.5]], "relaxed_in": "r²SCAN", "before_relaxation": {"source": "a calculated one from the Alexandria database", "space_group": "P4/mmm", "cell": {"a": 3.84, "c": 20.259}, "sites": [["Ca", "1a", 0, 0, 0], ["Ca", "2g", 0, 0, 0.2053], ["Ca", "2g", 0, 0, 0.4115], ["Mg", "2h", 0.5, 0.5, 0.1029], ["Mg", "2h", 0.5, 0.5, 0.3076], ["Ag", "1d", 0.5, 0.5, 0.5]]}}, "notes_on_the_results": {"notes": ["The relaxed crystal is itself among the listed phases, one from Alexandria.", "No lower state came from starting with parallel or opposed spins."]}, "run_times": {"relaxation_and_ground_state": ["The learned potential PET-MAD, first guess at the structure, which DFT may not use (10 atoms): 9 s on 4 vCPUs (Intel Xeon).", "r²SCAN single point, 9 runs (10 atoms): from 11 s (162 k-points, light settings) to 36 s (128 k-points, spin-polarised, light settings) on 4 vCPUs (AMD EPYC), summing to 2.9 min.", "r²SCAN single point, 2 runs (20 atoms, spin-polarised, light settings): 13 s (81 k-points) and 15 s (64 k-points) on 16 vCPUs (AMD EPYC).", "r²SCAN relaxation (10 atoms, 128 k-points, 4 steps): 10 s on 16 vCPUs (AMD EPYC).", "r²SCAN single point with band energies (10 atoms, 144 k-points, bands at 96 k-points): 14 s on 16 vCPUs (AMD EPYC).", "Together these used 26 vCPU-minutes."]}}